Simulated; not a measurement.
{"property": "segregation of a dopant, solute or vacancy to a planar fault", "host": "Hf", "host_structure": "hcp", "fault": "I2 stacking fault on (0 0 0 1)", "guest": "Mg on a site of Hf", "series": ["Guests on sites of Hf at the I2 stacking fault on (0 0 0 1) in hcp Hf"], "definition": "A segregation energy is that of the cell with the guest at a site, less that with it at the reference, 11.4 Å from the fault's middle. A negative one means that the fault binds the guest.", "method": "r²SCAN, with plane waves and PAW, in a fixed periodic cell of 120 sites, in which the faults lie 25 Å apart and the guest 11.1 Å from its images. The learned potential PET-MAD, which knows no charge, relaxed 12 starts, with the guest or its neighbours pushed off each site. r²SCAN relaxed every atom, from each ideal site, keeping each start's symmetry. The plane waves faded out smoothly about a cutoff of 330 eV, with Gaussian smearing of 0.2 eV, and energies are taken to zero width. It was relaxed on 3×3×1 k-points, and its energy is on 6×6×2. The DFT code's search for lower electronic states ran on each final structure, on the coarser mesh, and included magnetic ones. PBEsol and RPBE repeated the main sites as single points on r²SCAN's structures, at 300 and 300 eV. The structures were scaled by 0.989 for PBEsol and 1.012 for RPBE, which brings the pure host to that functional's own volume. There is no spin–orbit coupling, and no vibration or temperature. Neighbours are listed out to 3.81 Å, or to 1.22 times the nearest one's distance if that is more.", "known_errors": "No segregation energy has been checked directly. The changes that they imply in an intrinsic fault's energy missed their check against four measured alloys of Cu and Ag, with 5 to 10% of solute: all fell, as measured, but the median error was 75% (8 mJ/m²), and the three of Cu fell too far. Wider or longer cells, or denser k-meshes, moved the energies of ten substitutional solutes in nonmagnetic elemental metals by 0.005 eV (5%) on average, and at most by 0.02. Larger cells weren't tried in compounds. A search with three times the starts and no symmetry changed one of 13 cases drawn at random, none of them an interstitial, by over 0.01 eV. That was Ni in TiN, by 0.06, which can leave its site in several directions. A metal's expansion is an estimate, corrected by the finer mesh's stress and a guessed stiffness, and can differ by 0.05 Å from its relaxed structure's.", "segregation_energy_on_the_site_nearest_the_fault's_middle_eV": {"r2SCAN": -0.168, "PBEsol": -0.143, "RPBE": -0.152}, "agreement": "The methods agree on the sign. They span 0.025, or 16% of their mean size.", "sites": [{"height_ang": -1.28, "segregation_energy_eV": {"r2SCAN": -0.168, "PBEsol": -0.143, "RPBE": -0.152}, "r2SCAN": {"without_the_guest": {"stacking": "cubic", "neighbours_ang": "3 Hf at 3.144, 3 Hf at 3.160, 6 Hf at 3.199"}, "neighbours_ang": "6 Hf at 3.183, 6 Hf at 3.225", "move_off_the_site_ang": 0.02, "segregation_on_the_coarser_mesh_eV": -0.136}}, {"height_ang": -3.83, "segregation_energy_eV": {"r2SCAN": -0.134, "PBEsol": -0.109, "RPBE": -0.109}, "r2SCAN": {"without_the_guest": {"stacking": "hexagonal", "neighbours_ang": "3 Hf at 3.137, 3 Hf at 3.144, 6 Hf at 3.199"}, "neighbours_ang": "6 Hf at 3.151, 6 Hf at 3.207", "move_off_the_site_ang": 0.01, "segregation_on_the_coarser_mesh_eV": -0.114}}, {"height_ang": -8.88, "segregation_energy_eV": {"r2SCAN": 0.016}, "r2SCAN": {"without_the_guest": {"stacking": "hexagonal", "neighbours_ang": "3 Hf at 3.123, 3 Hf at 3.130, 6 Hf at 3.199"}, "neighbours_ang": "3 Hf at 3.132, 3 Hf at 3.137, 6 Hf at 3.194", "move_off_the_site_ang": 0.0, "segregation_on_the_coarser_mesh_eV": 0.013}}, {"height_ang": -11.41, "role": "the reference", "stands_at_eV": 0.0, "r2SCAN": {"without_the_guest": {"stacking": "hexagonal", "neighbours_ang": "3 Hf at 3.125, 3 Hf at 3.130, 6 Hf at 3.199"}, "neighbours_ang": "6 Hf at 3.135, 6 Hf at 3.192", "move_off_the_site_ang": 0.0}}], "change_in_the_fault's_energy_for_each_percent_of_those_sites_mJ_per_m2": {"about": "It's an estimate for dilute guests spread at random, with no segregation. One part sums the energies on the 4 atomic planes of Hf nearest the fault, and is uncertain by about 1.2, from the reference alone. The other is from the fault's own stress, as each per cent changes the lattice by −0.024%, taken as alike along all axes.", "r2SCAN": -11.2, "its_parts": {"from_the_sites": -10.9, "from_the_lattice": -0.2}}, "relaxation_volume_at_the_reference_from_the_cell's_pressure_r2SCAN_ang3": -1.6, "clean_fault_r2SCAN": {"energy_mJ_per_m2": 346, "expansion_along_the_normal_ang": 0.1, "volume_for_each_site_ang3": 22.45}, "perfect_crystal_r2SCAN": {"space_group": "P6_3/mmc (194)", "unstrained_cell_to_which_the_indices_refer": {"a_ang": 3.198, "b_ang": 3.198, "c_ang": 5.047, "alpha": 90.0, "beta": 90.0, "gamma": 120.0}, "bulk_modulus_at_fixed_shape_and_sites_GPa": 110}, "structures_r2SCAN": {"about": "The atoms are those nearest the guest, in Å from it, with z along the fault's normal.", "cell_ang": [[9.596, -5.54, 0.0], [0.0, 11.08, 0.0], [-1.599, -0.923, 25.337]], "at_a_height_of_-1.28_ang": ["Mg 0.000 0.000 0.000", "Hf -1.597 -0.922 -2.592", "Hf 1.598 -0.922 -2.593", "Hf 0.001 1.845 -2.593", "Hf 1.621 0.936 2.576", "Hf 0.001 -1.869 2.578", "Hf -1.618 0.935 2.578", "Hf 1.616 2.789 -0.025", "Hf 3.224 0.005 -0.025", "Hf -1.608 -2.795 -0.026", "Hf -3.225 0.005 -0.026", "Hf 1.608 -2.797 -0.026", "Hf -1.618 2.791 -0.026", "Hf -3.216 -1.857 2.561", "Hf 3.219 -1.857 2.560", "Hf 0.001 3.716 2.560", "Hf 0.001 -3.709 -2.587", "Hf -3.212 1.856 -2.587", "Hf 3.214 1.856 -2.588", "Hf -0.001 0.000 -5.053", "Hf 1.598 -0.922 5.074", "Hf 0.000 1.845 5.074", "Hf -1.599 -0.923 5.074", "Hf -1.597 -4.601 2.537", "Hf -4.783 0.918 2.537", "Hf 1.599 -4.602 2.537", "Hf -3.186 3.686 2.537", "Hf 3.193 -3.690 -2.563", "Hf -1.599 4.610 -2.563", "Hf 4.793 -0.919 -2.563"], "at_the_reference": ["Mg 0.000 0.000 0.000", "Hf -1.607 -0.928 -2.525", "Hf 1.608 -0.928 -2.525", "Hf 0.000 1.856 -2.525", "Hf -1.608 -0.928 2.526", "Hf 1.610 -0.928 2.526", "Hf 0.001 1.858 2.526", "Hf 1.615 2.752 -0.005", "Hf 3.191 0.023 -0.005", "Hf 1.574 -2.777 -0.005", "Hf -1.618 2.752 -0.005", "Hf -1.576 -2.777 -0.005", "Hf -3.192 0.024 -0.005", "Hf 0.001 -3.701 2.536", "Hf 0.001 -3.701 -2.537", "Hf -3.205 1.851 2.536", "Hf -3.205 1.851 -2.537", "Hf 3.207 1.851 2.536", "Hf 3.206 1.851 -2.537", "Hf -0.001 0.000 4.987", "Hf -0.001 0.000 -4.996", "Hf -4.788 -0.912 2.525", "Hf -3.184 -3.691 2.525", "Hf 3.184 -3.691 -2.526", "Hf 4.789 -0.911 -2.525", "Hf -1.604 4.603 -2.526", "Hf 1.605 4.603 -2.525", "Hf 3.185 -3.691 2.526", "Hf -1.604 4.604 2.526", "Hf -0.001 5.524 -0.005"]}, "run_times": ["r²SCAN relaxation of the perfect crystal, in the DFT code (2 atoms): 20 s on 8 vCPUs (AMD EPYC).", "r²SCAN relaxation of a fault, with single points of it and of the perfect crystal, in the DFT code (10 atoms): 717 s on 16 vCPUs (Intel Xeon).", "a search of a guest's sites and forms on the learned potential PET-MAD (120 atoms): 26 s on 16 vCPUs (AMD EPYC).", "r²SCAN runs of the wide cell without a guest, in the DFT code, 2 runs (120 atoms): 331 to 1,050 s each on 16 vCPUs (AMD EPYC 9755, Intel Xeon).", "r²SCAN relaxation and single point of a guest at one site, in the DFT code, 4 runs (120 atoms): 1,973 to 3,139 s each on 16 vCPUs (AMD EPYC, Intel Xeon, Intel Xeon 6975P-C).", "PBEsol search for the perfect crystal's volume, in the DFT code (2 atoms): 12 s on 8 vCPUs (Intel Xeon).", "PBEsol single points on r²SCAN's structures, in the DFT code, 3 runs (120 atoms): 1,155 to 1,275 s each on 16 vCPUs (AMD EPYC 9755, Intel Xeon).", "RPBE search for the perfect crystal's volume, in the DFT code (2 atoms): 15 s on 8 vCPUs (Intel Xeon).", "RPBE single points on r²SCAN's structures, in the DFT code, 3 runs (120 atoms): 1,230 to 1,391 s each on 16 vCPUs (AMD EPYC 9755, Intel Xeon)."]}